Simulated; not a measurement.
{"material": "amorphous Si₇₈Mg₁₄Ge₈ oxide", "family": "silicate glasses and oxynitrides", "design": {"base": "Si", "second": "Mg", "second_percent": 14, "third": "Ge", "third_percent": 8, "fourth": null, "fourth_percent": 0, "nitrogen": 0}, "nominal_atomic_percent": {"Ge": 2.8, "Mg": 4.9, "O": 65.03, "Si": 27.27}, "method": "One cell of this glass, which learned potentials quenched from the melt and DFT then relaxed. One cell's values scatter about the glass's. Springs kept the hot anions from pairing. So fast a quench leaves more disorder than a real glass has, and the composition may really crystallise or unmix. VASP then calculated the cells in r²SCAN+rVV10 at one k-point, without spin. A cell counts as relaxed if no force is over 0.15 eV/Å. A learned potential proposes how the ions follow a strain or a field, and directions in which it slides are pinned. That can leave one cell's modulus a fifth too high. The moduli are Voigt's averages, an upper bound. Neighbours are counted within 1.32 times the cation's usual distance to its three nearest anions, and their means are over the cations. The mean bond length averages each kind of bond's median. The formation energy is from the elements' crystals and molecules, whose runs had their own cutoff and k-meshes, with no correction. The electrons' responses are plain r²SCAN's. The spectrum is of independent electrons on a finer mesh, with the empty bands raised by HSE06's shift. Tauc's line is fitted where α is 30,000 to 200,000 per cm, and no gap is given where it ends well below the cells' lowest transitions. The index is at 633 nm, from ε∞ in a finite field, with that spectrum's dispersion.", "check_against_measurements": {"summary": "Against measurements on dense films and bulk glasses of oxides and oxynitrides, this method's mean error, and its root-mean-square error in a change, were: density 1% low and 5% (45 cases); Young's modulus 18% low and 21% (29 cases); index 1% high and 3% (34 cases); dielectric constant κ 3% low and 37% (76 cases); Tauc gap 13% low and 23% (31 cases, and 1 with no value). Over amorphous materials of all sorts, they were 1% high and 2% for 50 bond lengths, and 1% high and 13% for 53 coordination numbers. No formation energy or thermal conductivity was compared.", "properties": {"density": {"bar": "met", "least_change_taken_as_resolved": "12%"}, "Young's modulus": {"bar": "missed, with an error in a change of 21% (23% among films), against a bar of 11% and 64% for predicting no change", "least_change_taken_as_resolved": "26%"}, "refractive index": {"bar": "missed, with an error in a change of 4.1% among films, against a bar of 3.5% and 19% for predicting no change", "least_change_taken_as_resolved": "7%"}, "dielectric constant κ": {"bar": "missed, with an error in a change of 37% (45% among films), against a bar of 15% and 90% for predicting no change", "least_change_taken_as_resolved": "57%"}, "Tauc gap": {"bar": "missed, with an error in a change of 23%, against a bar of 9% and 39% for predicting no change", "least_change_taken_as_resolved": "26%"}, "mean bond length": {"bar": "missed, with an error in a change of 2.7% among films, against a bar of 2% and 22% for predicting no change", "least_change_taken_as_resolved": "4%"}, "mean coordination number": {"bar": "missed, with an error in a change of 13% (15% among films), against a bar of 10% and 69% for predicting no change", "least_change_taken_as_resolved": "17%"}}}, "atoms_in_the_cell": {"Ge": 3, "Mg": 4, "O": 64, "Si": 27}, "density_g_per_cm3": 2.545, "youngs_modulus_gpa": 71.002, "mean_coordination": 4.029, "mean_bond_length_angstrom": 1.677, "formation_energy_ev_per_atom": -2.855, "bulk_modulus_gpa": 43.342, "shear_modulus_gpa": 28.934, "failures": [], "structure_from_the_learned_potential": {"cubic_cell_side_angstrom": 11.116, "positions_angstrom": {"Ge": [[1.146, 5.888, 3.646], [1.261, 0.455, 2.494], [5.856, 2.402, 10.626]], "Mg": [[2.661, 8.302, 1.94], [6.304, 3.045, 3.072], [9.739, 1.68, 4.077], [9.127, 4.722, 3.122]], "O": [[5.802, 7.654, 8.368], [5.593, 9.061, 10.548], [6.578, 2.278, 1.125], [2.79, 1.178, 2.011], [7.946, 8.199, 9.78], [8.389, 2.354, 2.828], [0.395, 5.522, 5.16], [1.902, 1.782, 7.779], [4.808, 5.631, 1.776], [9.019, 11.094, 5.256], [10.494, 8.383, 9.452], [0.387, 1.107, 3.757], [1.845, 10.28, 7.969], [9.503, 9.447, 7.259], [2.581, 3.944, 9.76], [3.611, 2.442, 5.958], [8.702, 0.845, 0.644], [1.68, 9.88, 2.92], [6.584, 3.821, 9.951], [7.167, 4.701, 2.678], [2.755, 5.25, 3.534], [9.827, 6.91, 0.376], [7.142, 5.819, 0.347], [9.344, 9.459, 0.46], [6.95, 10.025, 1.46], [0.183, 0.615, 9.458], [9.131, 6.517, 3.75], [6.836, 7.278, 2.534], [4.906, 6.043, 6.588], [1.327, 7.417, 0.963], [4.441, 8.844, 1.804], [4.648, 3.535, 8.116], [0.024, 5.508, 2.309], [9.446, 6.885, 7.516], [0.542, 5.147, 10.898], [8.728, 3.592, 0.433], [0.863, 2.586, 0.028], [4.194, 2.384, 11.056], [0.697, 8.021, 7.253], [2.466, 0.508, 10.638], [9.103, 10.581, 2.818], [4.468, 3.301, 2.963], [10.871, 0.54, 6.945], [6.563, 10.083, 8.276], [3.382, 8.179, 7.332], [6.782, 6.356, 4.949], [10.053, 4.403, 7.118], [7.956, 8.756, 4.438], [2.385, 4.372, 7.242], [8.798, 5.126, 9.399], [8.308, 0.742, 7.67], [4.837, 0.069, 0.705], [6.461, 1.124, 9.63], [0.847, 3.015, 5.749], [10.631, 9.156, 4.436], [0.327, 0.244, 1.01], [5.841, 1.408, 7.068], [3.75, 6.043, 8.845], [1.599, 7.59, 3.722], [1.949, 9.473, 5.511], [5.909, 3.777, 5.724], [9.745, 3.583, 4.618], [7.464, 5.191, 7.192], [2.583, 4.244, 1.227]], "Si": [[9.408, 11.001, 6.866], [6.509, 8.78, 9.272], [6.294, 5.366, 6.092], [7.838, 4.638, 10.6], [5.432, 9.685, 0.929], [6.755, 0.571, 8.148], [8.48, 10.487, 1.315], [3.374, 4.51, 8.517], [8.216, 2.26, 1.238], [5.021, 2.776, 6.707], [8.945, 5.381, 7.801], [0.957, 0.514, 8.036], [9.362, 8.194, 10.598], [0.919, 1.002, 10.834], [10.794, 4.152, 5.683], [3.698, 4.538, 2.378], [3.572, 1.018, 0.597], [2.181, 2.885, 6.619], [0.191, 6.344, 0.825], [2.001, 8.961, 7.049], [7.731, 7.199, 3.914], [6.427, 5.869, 1.835], [9.157, 9.789, 4.221], [10.324, 8.173, 7.864], [4.446, 7.041, 7.776], [1.66, 3.996, 11.059], [1.103, 9.059, 4.213]]}}, "structure_relaxed_by_dft": {"cubic_cell_side_angstrom": 11.102, "positions_angstrom": {"Ge": [[1.147, 5.877, 3.645], [1.252, 0.468, 2.495], [5.846, 2.402, 10.597]], "Mg": [[2.651, 8.305, 1.946], [6.31, 3.033, 3.063], [9.71, 1.687, 4.085], [9.125, 4.726, 3.116]], "O": [[5.792, 7.634, 8.371], [5.606, 9.073, 10.538], [6.574, 2.283, 1.109], [2.781, 1.194, 2.013], [7.941, 8.176, 9.757], [8.369, 2.348, 2.825], [0.393, 5.517, 5.161], [1.904, 1.783, 7.775], [4.799, 5.62, 1.764], [9.005, 11.09, 5.248], [10.489, 8.342, 9.437], [0.374, 1.134, 3.751], [1.84, 10.259, 7.974], [9.493, 9.437, 7.251], [2.545, 3.915, 9.738], [3.604, 2.425, 5.942], [8.705, 0.853, 0.631], [1.676, 9.877, 2.922], [6.592, 3.816, 9.925], [7.165, 4.699, 2.671], [2.759, 5.248, 3.529], [9.797, 6.895, 0.392], [7.129, 5.82, 0.34], [9.331, 9.448, 0.446], [6.946, 10.04, 1.469], [0.169, 0.617, 9.446], [9.129, 6.526, 3.731], [6.82, 7.274, 2.531], [4.903, 6.024, 6.586], [1.315, 7.403, 0.982], [4.432, 8.848, 1.799], [4.636, 3.507, 8.114], [0.017, 5.485, 2.312], [9.425, 6.873, 7.479], [0.526, 5.142, 10.883], [8.727, 3.601, 0.434], [0.84, 2.577, 0.058], [4.184, 2.402, 11.037], [0.695, 8.006, 7.225], [2.455, 0.519, 10.626], [9.107, 10.567, 2.809], [4.47, 3.289, 2.955], [10.873, 0.536, 6.922], [6.57, 10.062, 8.251], [3.373, 8.151, 7.335], [6.786, 6.348, 4.948], [10.05, 4.384, 7.124], [7.942, 8.754, 4.439], [2.389, 4.368, 7.223], [8.799, 5.138, 9.389], [8.313, 0.751, 7.668], [4.832, 0.089, 0.701], [6.459, 1.115, 9.614], [0.844, 3.007, 5.731], [10.622, 9.158, 4.449], [0.316, 0.222, 1.014], [5.841, 1.393, 7.049], [3.754, 6.015, 8.853], [1.587, 7.582, 3.722], [1.964, 9.47, 5.508], [5.901, 3.764, 5.717], [9.719, 3.588, 4.617], [7.46, 5.164, 7.183], [2.571, 4.24, 1.223]], "Si": [[9.405, 10.991, 6.858], [6.507, 8.767, 9.258], [6.292, 5.351, 6.084], [7.835, 4.643, 10.583], [5.431, 9.693, 0.932], [6.756, 0.565, 8.132], [8.48, 10.482, 1.307], [3.362, 4.488, 8.515], [8.211, 2.265, 1.229], [5.012, 2.759, 6.697], [8.939, 5.37, 7.789], [0.959, 0.514, 8.031], [9.351, 8.172, 10.582], [0.902, 0.995, 10.827], [10.779, 4.147, 5.681], [3.694, 4.525, 2.371], [3.563, 1.034, 0.598], [2.176, 2.877, 6.603], [0.179, 6.33, 0.834], [2.003, 8.947, 7.045], [7.722, 7.199, 3.909], [6.415, 5.864, 1.828], [9.147, 9.782, 4.217], [10.31, 8.153, 7.843], [4.441, 7.016, 7.779], [1.639, 3.985, 11.048], [1.106, 9.053, 4.216]]}}, "run_times": ["melt and quench on the learned potential PET-MAD-S 1.6 (with VASP's single points, to correct its pressure), 6 runs (98 to 100 atoms): 7,437 to 9,885 s each on 4 vCPUs (AMD EPYC).", "r²SCAN+rVV10 relaxation in VASP, 6 runs (98 to 100 atoms): 530 to 1,131 s each on 16 vCPUs (AMD EPYC, Intel Xeon).", "r²SCAN response to a field in VASP, 4 runs (100 atoms): 936 to 1,925 s each on 16 vCPUs (AMD EPYC).", "r²SCAN response to a field in VASP (again, by damped steps, as the Born charges had missed their sum rule), 4 runs (100 atoms): 2,071 to 2,993 s each on 16 vCPUs (AMD EPYC).", "r²SCAN+rVV10 force constants in VASP, 4 runs (100 atoms): 1,185 to 1,568 s each on 16 vCPUs (AMD EPYC).", "r²SCAN+rVV10 elastic constants in VASP, 6 runs (98 to 100 atoms): 1,250 to 2,154 s each on 16 vCPUs (AMD EPYC, Intel Xeon).", "HSE06 levels in VASP, 4 runs (100 atoms): 161 to 259 s each on 16 vCPUs (AMD EPYC, Intel Xeon).", "r²SCAN optical spectrum in VASP, 4 runs (100 atoms): 429 to 936 s each on 16 vCPUs (AMD EPYC)."]}